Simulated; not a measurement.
{"formula": "BaZnS2", "space_group": "Pnma", "property": "orbital make-up of the electronic states", "method": {"name": "r²SCAN+rVV10, with Löwdin's projections of the states", "program": "our DFT code", "known_error": "In our tests on 61 crystals, our DFT code and VASP agreed within 0.05 eV on a centre and 1 point on a share nine times in ten, but another choice of orbitals often changes a share by 10 to 60% of itself, and typically moves a centre by 0.1 eV, or by 0.3 for an early metal's d and 0.7 for a metal's p."}, "notes": ["Our DFT code projects the states on free atoms' orbitals, made orthogonal by Löwdin's method, and our own script averages over energy, so counts and shares are approximate.", "A shell's centre is the mean energy of the middle 80% of its filled states, over all its element's atoms, and its marks are the means around their 10% and 90% points. Its count includes its share of the bonds, so a formally empty shell has one too.", "In our tests against measurement (in arXiv:1505.05245 and arXiv:2007.11150), r²SCAN put the d states of Zn and Cd 1.6 to 3.2 eV too high.", "Energies are from the valence-band top, and states are counted down to −17 eV. A shell may have gaps between its marks, so its centre is a mean and needn't be a level. Weight in a distant band can pull a mark far out, and the centre too.", "The shares of the highest filled and the lowest empty state are means over any states that are degenerate with them. Those within 0.3 eV can differ, since a flatter band nearby can outweigh that state.", "The rest of the states lies in shells that aren't named, such as most elements' outer s, or in no orbital, as between the atoms. Most metals' empty p shells aren't projected on, so their neighbours' counts and shares take in part of that weight.", "The empty d shell of Ba is projected on for the shares, and not for the counts.", "The d shell of Ba is wide enough to take in part of the neighbours' states, so its weight in the filled states can be too high.", "These states are calculated without spin–orbit coupling, which would split Ba 5p.", "The remaining notes are on the crystal's structure and ground state.", "The gap in r²SCAN+rVV10 is typically 20 to 30% too narrow, by our tests."], "values": {"filled_shells": {"Ba 5p": {"electrons_per_atom": 6.0, "centre_eV": -12.12, "lower_mark_eV": -13.1, "upper_mark_eV": -11.2}, "Zn 3d": {"electrons_per_atom": 10.0, "centre_eV": -6.36, "lower_mark_eV": -6.6, "upper_mark_eV": -5.7}, "S 3p": {"electrons_per_atom": 5.4, "centre_eV": -1.94, "lower_mark_eV": -4.7, "upper_mark_eV": -0.7}}, "shares_within_0.3_eV_of_the_valence_band_top_percent": {"S 3p": 91, "Zn 3d": 4, "Ba 5d": 1, "the rest": 3}, "shares_within_0.3_eV_of_the_conduction_band_bottom_percent": {"Ba 5d": 81, "S 3p": 4, "the rest": 14}, "shares_of_the_highest_filled_state_percent": {"S 3p": 92, "Zn 3d": 5, "Ba 5d": 2, "the rest": 1}, "shares_of_the_lowest_empty_state_percent": {"Ba 5d": 85, "S 3p": 2, "the rest": 12}}, "structure": {"cell": {"a": 7.008, "b": 4.023, "c": 13.862}, "sites": [["Ba", "4c", 0.2316, 0.25, 0.1272], ["Zn", "4c", 0.2569, 0.25, 0.8617], ["S", "4c", 0.0125, 0.25, 0.7454], ["S", "4c", 0.2553, 0.25, 0.4494]], "relaxed_in": "r²SCAN+rVV10", "starting_structure": "a calculated one from the Open Quantum Materials Database"}, "ground_state": {"method": "r²SCAN+rVV10", "program": "our DFT code", "energy_above_hull_meV_per_atom": 27, "magnetic_order": "none"}, "notes_on_the_results": {"notes": ["The highest energy at which Ba 5p holds most of the states is −11.84 eV, with no empty range between that and the next filled states."]}, "run_times": {"this_property": ["Our DFT code, r²SCAN+rVV10 single point with density of states, 2 runs (16 atoms, 72 k-points, 448-point k-mesh for the density of states): 33 to 34 s each on 16 vCPUs (AMD EPYC).", "Of these, the runs added for the analysis of the shells (methods run: r²SCAN+rVV10) used 8.8 vCPU-minutes.", "Of these, the runs added for the analysis of the band edges (methods run: r²SCAN+rVV10) used 9.1 vCPU-minutes.", "A calculation may also rest on runs that weren't added for it."]}}